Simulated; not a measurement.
{"formula": "OsSb2", "space_group": "Pnnm", "property": "Bader charges", "method": {"name": "r²SCAN, with Bader's analysis of the density", "program": "our DFT code", "known_error": "In our tests on over 100 crystals, our DFT code's and VASP's mean charges of an element differed by 0.01 e in the median, and by about 0.3 e at most, in perchlorates, where our DFT code's match a calculation with all the electrons."}, "notes": ["A Bader charge is not an oxidation state: in a salt it's usually smaller, and in an alloy it also counts how the atoms share the space.", "Our own script averages the atoms' charges, and gives any maximum of the density on a bond between two like atoms of a non-metal or metalloid to those atoms.", "The values leave out spin–orbit coupling."], "caution": "The crystal's structure or ground state is in some doubt; see the notes after the results.", "values": {"mean_charges_e": {"Os": -0.57, "Sb": 0.29}, "mean_basin_volumes_Å3": {"Os": 20.4, "Sb": 22.3}}, "structure": {"cell": {"a": 5.967, "b": 6.723, "c": 3.243}, "sites": [["Os", "2a", 0, 0, 0], ["Sb", "4g", 0.1819, 0.3589, 0]], "relaxed_in": "r²SCAN", "starting_structure": "a measured one from the Crystallography Open Database"}, "ground_state": {"method": "r²SCAN", "program": "our DFT code", "energy_above_hull_meV_per_atom": 0, "magnetic_order": "none"}, "notes_on_the_results": {"notes": ["The remaining notes are on the crystal's structure and ground state.", "Without spin–orbit coupling, a narrow gap in r²SCAN of a compound of Sb, Te, Hg or Tl can be too wide as well as too narrow."]}, "run_times": {"this_property": ["Our DFT code, r²SCAN single point with Bader charges (6 atoms, 300 k-points): 16 s on 4 vCPUs (AMD EPYC)."]}}